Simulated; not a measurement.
{"subject": "A step of wet etching: the Si–H bond of Si(OSiH₃)₂(SiH₃)–H, attacked in water by HF₂⁻ with NH₄⁺, with 3 further water molecules", "context": "The cluster is a free molecule that stands for one site of silicon's native oxide, with no lattice to hold it. The etchant is met in buffered HF. Clusters and etchants are crossed systematically, so this needn't be a workable etch, and one step's rate isn't a film's etch rate.", "cluster_smiles": "[SiH3]O[Si:1]([SiH3])(O[SiH3])[H:2]", "etchant_smiles": "[F-:3].F.[NH4+]", "numbered_atoms": "1 is the centre, 2 leaves it, and 3 or an atom like it attacks. Protons on N, O, S and halogens are free to move, so the names are of the starting forms.", "total_charge": 0, "method": {"search": "A learned potential (OrbMol-v2), with a correction for the solvent that we fitted to DFT, searched at random for the complexes, intermediates and saddles, with protons passing directly or by way of the other molecules. It kept only paths on which the named etchant breaks the named bond, though a water may bind the centre too, and which leave the cluster's other bonds whole. So an attack by another of the molecules, on another bond or on a capping group may be faster. Most of that search ran on a quicker network that we taught to copy the potential, which then refined the lowest. All structures are closed shells, so no path by way of radicals, or of the solid's own electrons and holes, was searched.", "structures_and_vibrations": "B3LYP-D4 in PySCF, in a C-PCM continuum of water with SMD's radii (but at least 2 Å for metals), then converged the lowest candidates, followed each saddle downhill to both its ends by relaxations in short steps, and gave the vibrations, by differences of its forces. Its basis is def2-SVP on H to F, and def2-TZVP on heavier atoms without the main groups' f functions, with diffuse functions on N, chalcogens and halogens. Every structure, vibration and energy here is from DFT or beyond. ", "energies": "Final energies are single points by PySCF, in the def2-TZVPD basis with density fitting, in SMD's continuum of water at 25 °C, with SMD18's radii for Br and I and at least 2 Å for each metal. Elements past Kr have def2's scalar-relativistic core potentials, and there is no other relativity, no spin–orbit coupling and no counterpoise correction. The second continuum is C-PCM, with 1.2 times the van der Waals radii (1.32 Å for H, and at least 2.4 Å for metals) and no surface tensions. The values in a vacuum are on the same structures. There most ions with two or more negative charges don't bind their last electrons, which only the basis holds in. CCSD(T) is a composite estimate of its basis limit in a vacuum, with ωB97M-V's solvation energy added: Hartree–Fock in quadruple zeta, MP2's correlation extrapolated from triple and quadruple zeta (both by PySCF), and Psi4's DLPNO-CCSD(T) less its local MP2 in triple zeta, with its normal cut-offs, but for a tight one on pairs and looser ones on triples. The bases are jun-cc-pV(n+d)Z for H, B to F and Al to Cl, cc-pwCVnZ for the d block, and aug-cc-pwCVnZ less its highest diffuse shell for the heavier p block, with core potentials from Cu on. The d block's outer cores and the heavier p block's d shells are correlated, and other cores are frozen. On 14 small reactions of ours, the local approximation was 0.014 eV (0.6% of their mean size) from canonical CCSD(T) on average, and at most 0.04 eV (3%), and bound every complex a little too weakly.", "charges_and_bond_orders": "Charges, Wiberg's bond orders (both in intrinsic atomic orbitals) and frontier levels are ωB97M-V's in SMD. Atoms are numbered by their lines in that point's own structure, and angles are in degrees.", "free_energies": "A free energy adds to each method's energy the zero-point and thermal terms of a rigid rotor and harmonic oscillator, with Grimme's free-rotor entropy for soft modes, at 1 mol/L. Each state is the lowest arrangement that was found for it, with no symmetry number or entropy of conformers, so values are for one bond. Changes of conformer and of hydrogen bonds, the moves of protons away from an intermediate's centre or within the reactants' and products' complexes, and a metal's uptake of water are all taken to be fast.", "barriers_and_rates": "The barrier is the largest rise in free energy along the path, from the separate reactants, their complex, or any intermediate that is reached before that rise's top. B3LYP-D4, with estimated thermal terms, judges which minima off the path are so reached. But where such a minimum seemed deep enough to raise the barrier, and its way in lay within about 30 kJ/mol of that top, ωB97M-V at 25 °C settles it for all methods. Every method's barrier is along the path that is lowest by ωB97M-V, which needn't be its own lowest. Rates are Eyring's, with no tunnelling or recrossing. The continuum is that of pure water at 25 °C at every temperature, which is a rough stand-in for a hot or concentrated bath, and its own entropy is counted in the energy. Bringing molecules together costs a gas's entropy here, so a barrier from the separate reactants probably grows too fast with temperature, by roughly 15 kJ/mol in 100 K, and these rates give no reliable activation energy."}, "known_errors": "These calculations missed their check against measurements, in every method. On 31 measured rates of molecules in water, ωB97M-V's barriers are 13 kJ/mol (17%) off on average, which is over a hundredfold in rate. It orders 49 of 53 clearly different pairs of molecules' rates rightly, but its differences are about as far off as the measured ones are large. Against 19 etch rates of Si, Ge and their compounds, each taken as one site's barrier, it's 27 kJ/mol (30%) off, and orders only 16 of 21 clear pairs rightly, so it doesn't predict selectivities. Its 22 activation energies are 30 kJ/mol (51%) too low on average. No molecule tested an oxidation, fluoride's attack on Si, or any bond of Si or Ge but Si–O, and nothing tested HfO₂, ZrO₂, a low-k film or any III–V compound but AlN. For Si–Si and Si–H bonds, ωB97M-V's barriers are 4 kJ/mol (5%) off on average against five etch rates of silicon, in baths with no oxidant. In our own tests, three new searches in place of the one, with an earlier and less thorough way of following them up, moved 102 barriers by 4 kJ/mol (6%) on average, 13 of them by over 10, and by at most 26. Converging and vibrating the structures again in a triple-zeta basis on every atom moved 21 smaller cases' barriers by 1.2 kJ/mol (1.4%) on average, and by at most 4. The forces leave out the grid's response. Adding it, on a finer grid, moved 34 structures' free energies by 0.3 kJ/mol on average (0.4% of a typical barrier), and by at most 3.", "separate_reactants": {"about": "The zero of every level is the cluster alone at 1 mol/L, and the etchant together with its waters at 1 mol/L, each in the continuum. That leaves out the coming together of HF₂⁻ and NH₄⁺ from a dilute bath, whose free energy is +11 kJ/mol by ωB97M-V at 1 mol/L, from three waters round each.", "cluster": {"centre": "Si3", "centre's_charge": 1.24, "centre's_neighbours": [{"atoms": "Si3–H10", "group": "H, which leaves", "length_ang": 1.479, "bond_order": 0.88, "charge": -0.18}, {"atoms": "Si3–O2", "group": "O(Si)", "length_ang": 1.641, "bond_order": 0.73, "charge": -1.01, "hydrogen_bonds_accepted": 0, "angle_from_the_leaving_atom": 107}, {"atoms": "Si3–Si4", "group": "SiH₃", "length_ang": 2.351, "bond_order": 0.93, "charge": 0.31, "angle_from_the_leaving_atom": 114}, {"atoms": "Si3–O5", "group": "O(Si)", "length_ang": 1.641, "bond_order": 0.73, "charge": -1.01, "hydrogen_bonds_accepted": 0, "angle_from_the_leaving_atom": 107}], "highest_filled_eV": -9.711, "lowest_empty_eV": 0.897}, "etchant_with_its_waters": {"molecules": "HF₂⁻ + NH₄⁺ + 3 H₂O", "highest_filled_eV": -11.541}}, "mechanism": "associative: the centre takes a new group, and the bond breaks afterwards", "lowest_path_found": [{"point": "the reactants' complex", "molecules": "Si₄H₁₀O₂ + HF₂⁻ + NH₄⁺ + 3 H₂O", "free_energy_at_25_C_kJ_per_mol": {"ωB97M-V": 33.8, "PBE0-D3(BJ)": 34.0, "r²SCAN-D4": 30.6, "LC-ωPBE-D3(BJ)": 34.7, "ωB97M-V in C-PCM": 42.5}, "energy_without_thermal_terms_by_ωB97M-V_kJ_per_mol": -27.1, "centre": "Si3", "centre's_charge": 1.22, "centre's_neighbours": [{"atoms": "Si3–H7", "group": "H, which leaves", "length_ang": 1.479, "bond_order": 0.88, "charge": -0.18}, {"atoms": "Si3–O2", "group": "O(Si)", "length_ang": 1.657, "bond_order": 0.71, "charge": -1.0, "hydrogen_bonds_accepted": 1, "angle_from_the_leaving_atom": 106}, {"atoms": "Si3–Si4", "group": "SiH₃", "length_ang": 2.348, "bond_order": 0.93, "charge": 0.33, "angle_from_the_leaving_atom": 113}, {"atoms": "Si3–O5", "group": "O(Si)", "length_ang": 1.633, "bond_order": 0.74, "charge": -1.01, "hydrogen_bonds_accepted": 0, "angle_from_the_leaving_atom": 111}]}, {"point": "saddle 1", "what": "Between the two ends of its descents, Si3–F9 forms.", "unstable_mode_per_cm": "60i", "that_mode_mostly_changes": ["Si3–F9"], "free_energy_at_25_C_kJ_per_mol": {"ωB97M-V": 50.1, "PBE0-D3(BJ)": 52.2, "r²SCAN-D4": 42.5, "LC-ωPBE-D3(BJ)": 53.1, "ωB97M-V in C-PCM": 62.2}, "energy_without_thermal_terms_by_ωB97M-V_kJ_per_mol": -26.4, "centre": "Si3", "centre's_charge": 1.2, "centre's_neighbours": [{"atoms": "Si3–H7", "group": "H, which leaves", "length_ang": 1.476, "bond_order": 0.87, "charge": -0.19}, {"atoms": "Si3–O2", "group": "O(Si)", "length_ang": 1.684, "bond_order": 0.67, "charge": -1.0, "hydrogen_bonds_accepted": 1, "angle_from_the_leaving_atom": 113}, {"atoms": "Si3–Si4", "group": "SiH₃", "length_ang": 2.336, "bond_order": 0.93, "charge": 0.35, "angle_from_the_leaving_atom": 125}, {"atoms": "Si3–O5", "group": "O(Si)", "length_ang": 1.711, "bond_order": 0.61, "charge": -1.03, "hydrogen_bonds_accepted": 0, "angle_from_the_leaving_atom": 99}, {"atoms": "Si3–F9", "group": "F", "length_ang": 2.118, "bond_order": 0.23, "charge": -0.63, "hydrogen_bonds_accepted": 2, "angle_from_the_leaving_atom": 80}]}, {"point": "intermediate 1", "what": "an adduct", "molecules": "Si₄H₁₀O₂F⁻ + HF + NH₄⁺ + 3 H₂O", "free_energy_at_25_C_kJ_per_mol": {"ωB97M-V": 35.4, "PBE0-D3(BJ)": 39.6, "r²SCAN-D4": 34.5, "LC-ωPBE-D3(BJ)": 38.4, "ωB97M-V in C-PCM": 38.7}, "energy_without_thermal_terms_by_ωB97M-V_kJ_per_mol": -34.3, "centre": "Si3", "centre's_charge": 1.22, "centre's_neighbours": [{"atoms": "Si3–H7", "group": "H, which leaves", "length_ang": 1.481, "bond_order": 0.87, "charge": -0.2}, {"atoms": "Si3–O2", "group": "O(Si)", "length_ang": 1.785, "bond_order": 0.52, "charge": -1.01, "hydrogen_bonds_accepted": 1, "angle_from_the_leaving_atom": 91}, {"atoms": "Si3–Si4", "group": "SiH₃", "length_ang": 2.353, "bond_order": 0.91, "charge": 0.31, "angle_from_the_leaving_atom": 124}, {"atoms": "Si3–O5", "group": "O(Si)", "length_ang": 1.695, "bond_order": 0.65, "charge": -0.99, "hydrogen_bonds_accepted": 1, "angle_from_the_leaving_atom": 117}, {"atoms": "Si3–F9", "group": "F", "length_ang": 1.849, "bond_order": 0.37, "charge": -0.64, "hydrogen_bonds_accepted": 1, "angle_from_the_leaving_atom": 87}], "imaginary_modes_counted_as_real_per_cm": ["13i"]}, {"point": "saddle 2", "what": "Between the two ends of its descents, Si3–H7 breaks and H23 moves from F9 to H7.", "unstable_mode_per_cm": "314i", "that_mode_mostly_changes": ["F9–H23", "H7–H23", "Si3–H7"], "free_energy_at_25_C_kJ_per_mol": {"ωB97M-V": 62.3, "PBE0-D3(BJ)": 59.9, "r²SCAN-D4": 47.2, "LC-ωPBE-D3(BJ)": 66.4, "ωB97M-V in C-PCM": 69.0}, "energy_without_thermal_terms_by_ωB97M-V_kJ_per_mol": 3.6, "centre": "Si3", "centre's_charge": 1.43, "centre's_neighbours": [{"atoms": "Si3–H7", "group": "H₂, which leaves", "length_ang": 1.869, "bond_order": 0.3, "charge": -0.31}, {"atoms": "Si3–O2", "group": "O(Si)", "length_ang": 1.662, "bond_order": 0.68, "charge": -1.0, "hydrogen_bonds_accepted": 1, "angle_from_the_leaving_atom": 88}, {"atoms": "Si3–Si4", "group": "SiH₃", "length_ang": 2.327, "bond_order": 0.91, "charge": 0.34, "angle_from_the_leaving_atom": 77}, {"atoms": "Si3–O5", "group": "O(Si)", "length_ang": 1.648, "bond_order": 0.72, "charge": -1.0, "hydrogen_bonds_accepted": 0, "angle_from_the_leaving_atom": 86}, {"atoms": "Si3–F8", "group": "F", "length_ang": 1.703, "bond_order": 0.49, "charge": -0.6, "hydrogen_bonds_accepted": 1, "angle_from_the_leaving_atom": 176}], "other_changing_bonds": [{"atoms": "H7–H23", "length_ang": 1.017, "bond_order": 0.4}, {"atoms": "F9–H23", "length_ang": 1.139, "bond_order": 0.41}]}, {"point": "the products' complex", "molecules": "Si₄H₉O₂F₂⁻ + NH₄⁺ + H₂ + 3 H₂O", "free_energy_at_25_C_kJ_per_mol": {"ωB97M-V": -93.7, "PBE0-D3(BJ)": -70.8, "r²SCAN-D4": -91.0, "LC-ωPBE-D3(BJ)": -79.9, "ωB97M-V in C-PCM": -92.0}, "energy_without_thermal_terms_by_ωB97M-V_kJ_per_mol": -143.0, "centre": "Si3", "centre's_charge": 1.56, "centre's_neighbours": [{"atoms": "Si3–H7", "group": "H₂, which leaves", "length_ang": 3.551, "bond_order": 0, "charge": -0.01}, {"atoms": "Si3–O2", "group": "O(Si)", "length_ang": 1.68, "bond_order": 0.67, "charge": -0.99, "hydrogen_bonds_accepted": 1}, {"atoms": "Si3–Si4", "group": "SiH₃", "length_ang": 2.345, "bond_order": 0.89, "charge": 0.3}, {"atoms": "Si3–O5", "group": "O(Si)", "length_ang": 1.683, "bond_order": 0.67, "charge": -0.99, "hydrogen_bonds_accepted": 1}, {"atoms": "Si3–F8", "group": "F", "length_ang": 1.766, "bond_order": 0.43, "charge": -0.63, "hydrogen_bonds_accepted": 0}, {"atoms": "Si3–F9", "group": "F", "length_ang": 1.737, "bond_order": 0.46, "charge": -0.62, "hydrogen_bonds_accepted": 1}]}], "barrier": {"at_25_C_kJ_per_mol": {"ωB97M-V": 62.3, "PBE0-D3(BJ)": 59.9, "r²SCAN-D4": 47.2, "LC-ωPBE-D3(BJ)": 66.4, "ωB97M-V in C-PCM": 69.0}, "range_over_the_methods_kJ_per_mol": 21.8, "that_range_as_percent_of_ωB97M-V's_barrier": 35, "by_ωB97M-V_it_runs": "from the separate reactants to saddle 2", "its_parts_by_ωB97M-V_kJ_per_mol": {"energy_in_a_vacuum": 27.7, "the_continuum": -24.2, "zero_point_energy": 1.9, "thermal_enthalpy": -0.4, "minus_T_times_entropy": 57.1}, "the_same_rise_by_the_structures'_B3LYP-D4_kJ_per_mol": 80.5}, "rates": [{"celsius": 25, "barrier_by_ωB97M-V_kJ_per_mol": 62.3, "log10_of_the_rate_per_second_with_1_mol_per_L_of_etchant_with_its_parts_together": {"ωB97M-V": 1.9, "PBE0-D3(BJ)": 2.3, "r²SCAN-D4": 4.5, "LC-ωPBE-D3(BJ)": 1.2, "ωB97M-V in C-PCM": 0.7}}, {"celsius": 80, "barrier_by_ωB97M-V_kJ_per_mol": 72.9, "log10_of_the_rate_per_second_with_1_mol_per_L_of_etchant_with_its_parts_together": {"ωB97M-V": 2.1, "PBE0-D3(BJ)": 2.4, "r²SCAN-D4": 4.3, "LC-ωPBE-D3(BJ)": 1.5, "ωB97M-V in C-PCM": 1.1}}], "net_reaction": {"about": "That bond's reaction with the neutral reagent, between separate molecules in the continuum with no explicit water, each at 1 mol/L but for water, which is pure. Against eight measured equilibria, ωB97M-V's net reactions are 28 kJ/mol (109%) too favourable for the four in which HF replaces a borate's OH, and 6 (47%) off on average for the rest. Against the NBS tables (Wagman et al., J. Phys. Chem. Ref. Data 11, Suppl. 2, 1982), ωB97M-V in SMD hydrates a lone HF 14 kJ/mol (43%) too weakly, and a water 4 kJ/mol (16%) too strongly, which by itself makes the side with HF too high.", "smiles": "F + [SiH3]O[SiH]([SiH3])O[SiH3] >> F[Si]([SiH3])(O[SiH3])O[SiH3] + [H][H]", "free_energy_at_25_C_kJ_per_mol": {"ωB97M-V": -127.2, "PBE0-D3(BJ)": -116.8, "r²SCAN-D4": -133.7, "LC-ωPBE-D3(BJ)": -121.0, "CCSD(T)": -125.7, "ωB97M-V in C-PCM": -131.8}, "energy_without_thermal_terms_by_ωB97M-V_kJ_per_mol": -124.0}, "starts_in_the_search": 9391, "series": ["Si–H, with SiH₃ or OSiH₃ on the centre, in which what changes is the number of OSiH₃ groups on the centre", "Si(OSiH₃)₂(SiH₃)–H with each etchant"], "structures_ang": {"the separate cluster": ["Si -0.130 -2.521 0.706", "O -0.187 -1.541 -0.617", "Si -0.222 -0.019 -1.230", "Si -2.047 1.151 -0.322", "O 1.175 0.759 -0.861", "Si 2.127 1.476 0.278", "H 1.213 -2.439 1.330", "H -1.158 -2.097 1.688", "H -0.397 -3.907 0.261", "H -0.267 -0.149 -2.703", "H -3.322 0.463 -0.657", "H -2.097 2.537 -0.858", "H -1.918 1.218 1.158", "H 3.106 2.340 -0.419", "H 1.288 2.294 1.187", "H 2.836 0.436 1.060"], "the reactants' complex": ["Si 0.248 2.148 -1.472", "O -0.741 0.903 -0.992", "Si -1.392 -0.487 -1.617", "Si -2.693 0.022 -3.503", "O -0.190 -1.481 -2.098", "Si 0.804 -2.780 -1.914", "H -2.171 -1.101 -0.520", "F 0.164 -1.969 1.082", "F -1.124 -1.122 2.773", "N 2.249 -0.198 1.031", "O 1.099 1.993 2.352", "O -1.472 1.356 1.756", "O 0.870 -0.052 4.350", "H -0.042 2.487 -2.885", "H 1.663 1.732 -1.336", "H -0.033 3.302 -0.592", "H -1.842 0.568 -4.593", "H -3.362 -1.211 -3.997", "H -3.738 1.026 -3.167", "H 1.176 -3.242 -3.274", "H 0.109 -3.877 -1.202", "H 2.033 -2.385 -1.189", "H -0.473 -1.582 1.890", "H 3.030 -0.561 1.586", "H 1.477 -0.902 1.010", "H -1.434 0.455 2.155", "H 2.576 -0.015 0.077", "H 1.895 0.688 1.465", "H 1.318 2.929 2.234", "H -1.359 1.196 0.799", "H 0.136 1.898 2.130", "H 0.141 -0.478 3.850", "H 1.076 0.739 3.815"], "saddle 1": ["Si 2.648 0.507 -0.349", "O 1.033 0.245 -0.087", "Si 0.158 0.295 1.351", "Si -0.112 2.429 2.262", "O 1.352 -0.328 2.407", "Si 1.832 -1.763 3.027", "H -0.833 -0.794 1.459", "F -1.935 -0.335 -3.202", "F -1.401 1.092 0.160", "N -0.644 1.872 -2.326", "O -2.865 -0.586 -1.002", "O 0.147 -1.644 -2.030", "O -1.715 -2.869 -0.449", "H 3.440 -0.707 -0.041", "H 2.800 0.843 -1.784", "H 3.126 1.637 0.484", "H -1.475 2.589 2.840", "H 0.861 2.735 3.350", "H 0.058 3.473 1.213", "H 1.899 -1.674 4.508", "H 3.179 -2.122 2.514", "H 0.877 -2.842 2.653", "H -2.322 0.096 -0.471", "H -1.040 2.769 -2.624", "H 0.361 1.866 -2.523", "H -1.113 1.082 -2.833", "H -0.815 1.718 -1.306", "H -2.510 -0.480 -2.017", "H -2.525 -1.494 -0.704", "H -0.546 -1.205 -2.574", "H 0.415 -0.958 -1.385", "H -1.396 -2.873 0.468", "H -0.938 -2.572 -0.989"], "intermediate 1": ["Si -1.771 -2.324 -1.201", "O -1.760 -0.927 -0.330", "Si -0.601 -0.423 0.930", "Si -1.461 -1.804 2.630", "O 0.718 -0.977 0.022", "Si 2.238 -1.482 0.427", "H -0.975 0.999 0.758", "F -1.482 1.792 -3.074", "F 0.589 0.145 2.227", "N 2.080 2.369 1.700", "O 0.907 0.573 -2.344", "O -3.074 1.094 -1.409", "O 2.409 2.459 -1.066", "H -1.285 -3.462 -0.379", "H -0.920 -2.222 -2.414", "H -3.166 -2.597 -1.629", "H -1.974 -0.972 3.757", "H -2.583 -2.686 2.200", "H -0.403 -2.686 3.202", "H 2.774 -2.198 -0.756", "H 3.131 -0.339 0.734", "H 2.201 -2.406 1.584", "H 3.009 2.291 2.128", "H 1.626 3.220 2.046", "H 1.508 1.534 1.959", "H -2.188 1.502 -2.386", "H 2.181 2.419 0.652", "H 0.717 -0.038 -1.602", "H 0.044 0.961 -2.594", "H -2.635 0.312 -0.960", "H -3.892 0.752 -1.803", "H 2.191 3.320 -1.454", "H 1.847 1.802 -1.556"], "saddle 2": ["Si 1.157 0.913 -2.627", "O 0.889 0.175 -1.164", "Si 0.260 -1.296 -0.713", "Si 1.444 -3.251 -1.153", "O -0.867 -1.197 0.485", "Si -0.857 -1.372 2.129", "H 1.521 -1.334 0.665", "F -0.875 -1.386 -1.978", "F 2.993 -0.057 1.587", "N -2.565 1.881 0.441", "O 1.794 1.986 2.846", "O -2.971 0.430 -1.944", "O 0.174 2.269 0.628", "H 1.571 -0.098 -3.628", "H -0.073 1.600 -3.085", "H 2.237 1.905 -2.425", "H 2.868 -2.878 -1.364", "H 0.985 -4.043 -2.329", "H 1.364 -4.115 0.055", "H -2.276 -1.370 2.557", "H -0.224 -2.654 2.519", "H -0.147 -0.247 2.779", "H 2.208 -0.715 1.089", "H -3.040 2.788 0.383", "H -1.534 2.032 0.595", "H -2.963 1.354 1.226", "H -2.717 1.349 -0.449", "H 2.269 1.216 2.453", "H 1.306 1.617 3.598", "H -2.260 -0.237 -2.017", "H -2.861 0.995 -2.724", "H 0.503 1.518 0.095", "H 0.685 2.218 1.471"], "the products' complex": ["Si 2.869 -1.012 -1.373", "O 1.320 -1.030 -0.784", "Si 0.724 -0.869 0.779", "Si 0.461 -2.682 2.244", "O 0.397 0.715 1.241", "Si 1.349 1.842 1.997", "H 0.778 1.932 -1.401", "F 2.369 -0.722 1.405", "F -0.894 -1.038 0.171", "N -2.142 1.648 0.292", "O -0.600 -0.933 -2.820", "O -3.383 -0.798 1.269", "O -2.115 1.319 -2.500", "H 2.742 -1.169 -2.842", "H 3.554 0.269 -1.086", "H 3.664 -2.141 -0.835", "H 0.698 -2.247 3.650", "H 1.473 -3.737 1.947", "H -0.878 -3.332 2.203", "H 0.507 3.058 2.114", "H 2.556 2.172 1.206", "H 1.741 1.395 3.354", "H -2.138 1.591 -0.755", "H -1.538 0.529 -2.657", "H -1.204 1.377 0.648", "H -2.379 2.597 0.595", "H -2.828 0.968 0.666", "H 0.036 -0.991 -2.071", "H -0.049 -0.933 -3.617", "H -2.527 -1.102 0.904", "H -4.056 -1.234 0.725", "H 1.177 2.508 -1.695", "H -1.683 2.046 -2.973"]}, "run_times": ["search by a learned potential (OrbMol-v2) plus a model of solvation (33 atoms): 1,063 s on 32 vCPUs (AMD EPYC).", "convergence of saddles, with the descents to their ends, by B3LYP-D4 in C-PCM water, in PySCF, 2 runs (33 atoms): 903 to 1,233 s each on 16 vCPUs (AMD EPYC, Intel Xeon).", "relaxation of the lowest candidates by B3LYP-D4 in C-PCM water, in PySCF, 3 runs (33 atoms): 482 to 1,016 s each on 16 vCPUs (AMD EPYC, Intel Xeon).", "vibrations by B3LYP-D4 in C-PCM water, in PySCF, 5 runs (33 atoms): 797 to 1,190 s each on 32 vCPUs (AMD EPYC, Intel Xeon).", "search by a learned potential (OrbMol-v2) plus a model of solvation, 3 runs (16 to 17 atoms): 107 to 483 s each on 16 vCPUs (AMD EPYC).", "relaxation of the lowest candidates by B3LYP-D4 in C-PCM water, in PySCF, 4 runs (2 to 17 atoms): 12 to 212 s each on 4 vCPUs (AMD EPYC).", "vibrations by B3LYP-D4 in C-PCM water, in PySCF, 3 runs (16 to 17 atoms): 161 to 169 s each on 16 vCPUs (AMD EPYC).", "search by a learned potential (OrbMol-v2) plus a model of solvation, 2 runs (2 atoms): 11 to 13 s each on 4 vCPUs (AMD EPYC).", "vibrations by B3LYP-D4 in C-PCM water, in PySCF, 2 runs (2 atoms): 4 to 7 s each on 4 vCPUs (AMD EPYC).", "relaxation of the lowest candidates by B3LYP-D4 in C-PCM water, in PySCF (16 atoms): 257 s on 8 vCPUs (AMD EPYC).", "def2-TZVPD single points in PySCF, in four functionals in SMD water, and in ωB97M-V also in C-PCM and a vacuum, 5 runs (33 atoms): 820 to 1,519 s each on 8 vCPUs (AMD EPYC).", "def2-TZVPD single points in PySCF, in four functionals in SMD water, and in ωB97M-V also in C-PCM and a vacuum, 5 runs (2 to 17 atoms): 5 to 197 s each on 4 vCPUs (AMD EPYC)."]}